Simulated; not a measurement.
{"fragment": "AlH3", "formula": "AlH3", "face": "CoAl(110)", "about": "Part of a network of reactions for the thermal atomic layer deposition of CoAl on itself. The slab was cut from the crystal at rev-vdW-DF2's lattice (a = 2.839 Å), and is 6.2 Å thick, with its lowest 50% of atoms held and Al and Co outermost. It's the face that NiAl and RhAl have lowest in rev-vdW-DF2, and its surface energy is 5% above that of CoAl's own lowest, (210), at the middle of the film's range of chemical potentials. In rev-vdW-DF2's tests of this slab with Cl, CO and an adatom, a finer k-mesh than the energies' moved an energy of adsorption by up to 0.02 eV (0.8%), a wider cell (where the site was the same) by 0.006 eV (0.3%), and more held layers by 0.04 eV (1.9%), where the percentages are of those energies' mean size. The clean slab has no moment in rev-vdW-DF2, but r²SCAN+rVV10 has a magnetic state that is 41 meV an atom lower, which isn't used.", "method": "Plane-wave PAW DFT. rev-vdW-DF2 made the structures and vibrations, from starts that learned potentials proposed, and r²SCAN+rVV10, optB88-vdW and RPBE are single points on those structures. optB88-vdW is close kin to rev-vdW-DF2, so their agreement shows little, and RPBE has no dispersion, so it binds large fragments too weakly. A star marks what is adsorbed. Each fragment is alone in its cell on a clean face, where a film that grows is crowded and rough. Energies are electronic, with no zero-point energy unless they say so. The slab is Al32Co32, with its lowest 32 atoms held, in a cell of 0.91 nm² by 22.5 Å, with a dipole correction. Its k-mesh is 2×2 shifted for structures and 3×3 shifted for energies, which are extrapolated from a Gaussian smearing of 0.2 eV. Each energy had a search for lower electronic states. rev-vdW-DF2's also tested for a magnet, and the other methods have spin only where it found one. Free molecules and solids were relaxed in rev-vdW-DF2 too, in cells and meshes of their own, and each method has one cutoff for them and the slab. Atoms count as bonded within 1.22 times the sum of their covalent radii plus 0.1 Å, and hollows of different stacking aren't told apart. Wavenumbers are with the slab held still, so by the reduced mass the stretch of a bond to one of its atoms is too low, by up to about half where that atom is much the lighter.", "search": "The learned potential PET-MAD relaxed 32 starts, which were made by docking it at random sites. It then tried 16 changes to the lowest. Another learned potential relaxed 96 more starts. DFT relaxed 2 of the proposed structures.", "known_errors": ["Against 9 binding energies of H, O and small molecules on Ru, Rh and Ir, derived from measurements, the mean absolute error was 0.33 eV (29% of the mean size) in rev-vdW-DF2, 0.49 (43%) in r²SCAN+rVV10, 0.33 (29%) in optB88-vdW and 0.29 (25%) in RPBE. In rev-vdW-DF2, all of them were too strong. RPBE's error is mostly that of NH₃ and two alkanes, which it binds too weakly or not at all. In rev-vdW-DF2, 7 differences between them of over 0.2 eV (0.61 on average) were 25% off, and 100% had the right sign. So rev-vdW-DF2 missed our pass mark (0.2 eV and 25%, with differences under 50% off and 85% right in sign). Trends between faces are barely tested. No measured case had a halogen, a precursor or a large ligand, or was on Mo or a compound.", "In all 26 whole reactions that were checked against tabulated enthalpies (of metal halides, carbonyls and RuO₄), all four methods put the way from the gaseous precursor to the film too far uphill, by a mean 1.6 to 1.9 eV a molecule (47% to 57% of the mean size). Their spread doesn't show this error, and how it's shared among the steps is unknown.", "A random 75 early fragments were searched again, about three times as hard and from another seed. In rev-vdW-DF2 that found a state over 0.1 eV lower (3% of a mean formation energy) in 6 of them, by at most 0.8 eV. The larger ones among them had had about 50 to 65 starts on PET-MAD, where later ones have 112."], "first_starts_that_became_something_else_on_PET-MAD": {"AlH2* + H*": 7, "Al* + 3 H*": 5, "AlH* + 2 H*": 3}, "adsorption_energy_eV": {"reaction": "AlH3(g) → AlH3*", "rev-vdW-DF2": -3.63, "r²SCAN+rVV10": -4.16, "optB88-vdW": -3.43, "RPBE": -3.11, "range": "1.05 eV, 29% of their mean size (0.73 eV without RPBE)", "signs": "agree"}, "formation_energy_eV": {"reaction": "Al(solid) + 1.5 H2(g) → AlH3*", "rev-vdW-DF2": -2.25, "r²SCAN+rVV10": -2.61, "optB88-vdW": -2.22, "RPBE": -1.81, "range": "0.80 eV, 36% of their mean size (0.39 eV without RPBE)", "signs": "agree"}, "desorption": {"about": "Whole, by detailed balance with an ideal gas, assuming that every collision sticks with no barrier, on 15 sites a nm². It may react sooner. The adsorbate's atoms vibrate harmonically on a rigid slab, with imaginary modes and those under 50 cm⁻¹ raised to that, which understates the entropy of what is loosely bound.", "°C": [200, 300, 400], "rev-vdW-DF2_zero_point_change_on_adsorbing_eV": 0.05, "free_energy_of_adsorption_at_10_Pa_eV": {"rev-vdW-DF2": [-2.48, -2.25, -2.02], "r²SCAN+rVV10": [-3.0, -2.77, -2.54], "optB88-vdW": [-2.27, -2.04, -1.81], "RPBE": [-1.95, -1.72, -1.5]}, "log10_rate_constant_per_s": {"rev-vdW-DF2": [-22.2, -15.6, -11.0], "r²SCAN+rVV10": [-27.8, -20.2, -15.0], "optB88-vdW": [-20.0, -13.8, -9.5], "RPBE": [-16.6, -11.0, -7.1], "range": [11.2, 9.2, 7.9], "range_without_RPBE": [7.8, 6.4, 5.5]}}, "in_rev-vdW-DF2": {"bonded": "Al to 2 Al and 2 Co; H to 1 Co (×2)", "bonds_to_the_slab_Å": {"Al1–Co(s)": [2.34, 2.34], "Al1–Al(s)": [2.81, 2.81], "H2–Co(s)": [1.53], "H3–Co(s)": [1.53]}, "own_bonds_Å": {"Al1–H2": 1.99, "Al1–H3": 1.99, "Al1–H4": 1.58}, "bader_charge_e": 0.41, "bader_charges_e": {"Al1": 1.83, "H2": -0.37, "H3": -0.37, "H4": -0.69}, "work_function_eV": {"clean": 5.0, "with_it": 4.9}, "d_band_centre_of_the_bonded_atoms_when_clean_eV": -0.72, "largest_move_of_a_slab_atom_Å": 0.14, "wavenumbers_cm-1": "130 183 239 242 325 411 486 571 592 1770 1775 1907", "poses_and_their_eV_above_it_on_the_structures_mesh": [["Al to 2 Al and 2 Co; H to 1 Co (×2)", 0.0], ["Al to 2 Al and 2 Co; H to 1 Co; H to 1 Al", 0.79]], "structure_Å": "Al1 0.00 0.00 1.79; H2 1.13 1.59 1.38; H3 -1.12 -1.60 1.38; H4 0.00 0.00 3.37; Al(s) -1.70 1.20 -0.09; Al(s) 1.70 -1.20 -0.10; Co(s) 0.83 1.17 -0.06; Co(s) -0.83 -1.17 -0.06"}, "run_times": ["a search for a fragment's poses with the learned potential PET-MAD (68 atoms): 148 s on 16 vCPUs (AMD EPYC).", "relaxations with a learned potential, and not DFT (68 atoms): 13 s on one shared H100.", "rev-vdW-DF2 relaxation of a slab, 3 runs (64 to 68 atoms): 17 to 42 s each on 16 vCPUs (AMD EPYC).", "rev-vdW-DF2 single point on a slab, with a search for lower electronic states, 3 runs (64 to 68 atoms): 11 to 337 s each on 16 vCPUs (AMD EPYC).", "r²SCAN+rVV10 single point on a slab, with a search for lower electronic states, 2 runs (64 to 68 atoms): 62 to 113 s each on 16 vCPUs (AMD EPYC).", "optB88-vdW single point on a slab, with a search for lower electronic states, 2 runs (64 to 68 atoms): 23 to 42 s each on 16 vCPUs (AMD EPYC).", "RPBE single point on a slab, with a search for lower electronic states, 2 runs (64 to 68 atoms): 15 to 33 s each on 16 vCPUs (AMD EPYC).", "rev-vdW-DF2 force constants of an adsorbate by finite differences in the DFT code (68 atoms): 248 s on 16 vCPUs (AMD EPYC)."]}